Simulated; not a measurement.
{"material": "amorphous Co₇₁P₂₀B₉", "nominal_atomic_percent": {"B": 9.0, "Co": 71.0, "P": 20.0}, "how_its_cells_were_made": "The learned potential PET-OMat-S 1.0 cooled 4 melts of about 100 atoms (starting temperature 2300 to 2400 K) at 63 to 67 K/ps, with its pressure corrected to DFT's, to 45% of their starting temperature, and then to 300 K in a few ps. VASP, in r²SCAN at one k-point, with collinear spin from a ferromagnetic start, then relaxed each glass's atoms and volume at 0 K. So fast a quench leaves more disorder than a real glass has, and the composition may really crystallise or unmix.", "cell": "Number 1 of 4. One cell's values scatter about the glass's.", "atoms_in_the_cell": {"B": 9, "Co": 71, "P": 20}, "structure": {"method": "A learned potential's quench, relaxed in r²SCAN by VASP.", "cubic_cell_side_angstrom": 10.145, "positions_angstrom": {"B": [[1.78, 6.22, 1.99], [1.6, 8.27, 6.87], [5.01, 0.96, 8.77], [6.66, 2.07, 6.64], [8.62, 7.17, 1.82], [8.85, 7.43, 5.92], [5.35, 2.99, 3.95], [8.61, 4.03, 1.55], [2.52, 5.6, 5.41]], "Co": [[2.63, 1.97, 8.34], [4.72, 2.63, 9.79], [1.35, 6.84, 3.89], [4.47, 6.94, 5.14], [1.75, 8.08, 8.92], [2.64, 0.53, 2.19], [0.38, 7.6, 1.53], [9.15, 2.84, 6.23], [9.16, 9.28, 2.56], [6.99, 3.11, 2.67], [0.61, 0.71, 3.72], [5.98, 9.38, 8.96], [1.17, 5.93, 0.16], [2.13, 4.14, 2.01], [3.26, 5.78, 3.39], [4.29, 4.88, 6.16], [4.36, 7.5, 9.26], [9.87, 9.5, 9.98], [5.96, 6.46, 7.43], [7.82, 7.92, 9.98], [8.72, 5.73, 0.37], [8.21, 9.16, 4.89], [4.87, 5.07, 9.39], [3.71, 0.97, 4.32], [3.29, 9.06, 5.93], [0.18, 3.93, 0.38], [7.47, 10.11, 0.83], [3.59, 9.79, 8.29], [3.12, 8.4, 1.24], [1.02, 1.59, 0.21], [7.02, 8.1, 2.42], [6.81, 3.96, 0.32], [0.67, 6.53, 6.13], [8.53, 2.28, 0.49], [7.99, 0.64, 6.59], [0.61, 8.81, 5.19], [3.45, 3.63, 4.2], [8.67, 6.37, 7.76], [3.27, 8.56, 3.72], [6.93, 1.66, 8.67], [8.52, 1.48, 4.14], [2.56, 4.01, 9.64], [9.59, 1.35, 8.32], [5.48, 0.35, 6.78], [5.54, 5.03, 3.98], [4.76, 2.57, 5.94], [1.98, 4.46, 7.12], [1.67, 2.14, 5.66], [4.68, 2.02, 2.28], [5.01, 9.75, 2.63], [4.36, 0.31, 0.43], [6.12, 1.19, 4.49], [8.67, 3.76, 8.66], [9.17, 7.23, 3.83], [10.03, 5.33, 2.48], [7.22, 8.45, 6.92], [3.53, 6.03, 0.96], [0.95, 4.38, 4.63], [6.22, 3.83, 7.62], [4.86, 4.37, 1.86], [7.49, 5.58, 2.64], [6.17, 6.34, 0.81], [5.62, 8.95, 4.76], [2.99, 6.86, 7.0], [0.0, 2.79, 2.44], [1.4, 0.06, 7.26], [4.97, 7.15, 2.78], [6.94, 7.0, 4.74], [8.74, 5.3, 5.29], [7.04, 3.31, 5.16], [9.71, 8.66, 7.43]], "P": [[7.21, 0.01, 3.08], [4.93, 8.33, 7.2], [10.04, 0.77, 5.79], [9.89, 7.32, 9.33], [2.77, 6.04, 8.91], [1.24, 8.94, 2.98], [2.15, 9.95, 9.94], [9.71, 0.86, 1.57], [5.5, 8.48, 0.75], [6.6, 5.21, 5.9], [6.36, 1.83, 0.88], [8.82, 3.72, 3.84], [1.9, 2.37, 3.5], [3.31, 1.0, 6.52], [8.07, 9.81, 8.64], [7.08, 5.55, 9.01], [0.76, 3.11, 8.58], [2.98, 2.36, 0.91], [4.02, 3.59, 7.9], [9.92, 4.72, 7.03]]}}, "density": {"method": "The volume that VASP's r²SCAN gave after the learned potential's quench.", "known_error": "Against 31 measured amorphous metals it was 3% high on average, and its root-mean-square error in a change was 9%.", "g_per_cm3": 7.79}}